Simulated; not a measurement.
{"formula": "PaGeMoO6", "space_group": "P-31c", "property": "band gap", "method": {"name": "HSE06, without phonons or spin–orbit coupling", "program": "our DFT code", "known_error": "In our one test on a magnet of a 4d or 5d metal HSE06's gap was about 2 eV wider than the measured one, and in 44 magnetic insulators of 3d metals it missed by 0.7 eV on average."}, "notes": ["Whether the gap is direct is judged in the zone of the magnetic cell, which is twice as large as the crystal's primitive cell and folds its bands.", "Spin–orbit coupling, which is left out, may narrow this gap, as it does those of UO₃'s forms by 0.4 to 1.0 eV (Wei et al., 2025).", "Without it, HSE06's gaps for four of those are 0.3 to 1.3 eV wider than the measured ones.", "Excitations within a partly filled d shell can absorb light far below this gap.", "An atomic sphere holds only a third to three quarters of a 4d or 5d ion's spin.", "The remaining notes are on the crystal's structure and ground state.", "Few compounds of Pa have been made, so a missing competing phase is likelier than usual.", "In r²SCAN+U, our DFT code puts Mo₂O₃, of which our lists have no measured sample, 0.2 eV per Mo below a mixture of Mo and MoO₂, with the metal at its fitted energy. VASP, whose U acts on other orbitals, puts it 0.1 eV above. So the energy of a reaction in which trivalent Mo changes its valence is unsure by a few tenths of an eV per Mo, which can bear on the energy above the hull.", "The gap in r²SCAN+U may be too narrow, but a U on Mo or W can also open a gap in a crystal that is really a metal.", "r²SCAN+U can choose the wrong magnetic order, or give one to a crystal that really has none."], "caution": "Some of these results are doubtful; see the notes after them.", "values": {"band_gap_eV": 3.08, "gap_type": "indirect, but nearly direct", "least_direct_gap_eV": 3.11, "band_gap_with_spin_orbit_eV": null, "sizes_of_the_largest_moments_within_atomic_spheres_μB": {"Mo": 1.79}}, "structure": {"cell": {"a": 5.336, "c": 8.78}, "sites": [["Pa", "2c", "1/3", "2/3", 0.25], ["Ge", "2d", "2/3", "1/3", 0.25], ["Mo", "2b", 0, 0, 0], ["O", "12i", 0.0393, 0.3623, 0.6308]], "relaxed_in": "r²SCAN+U (U = 2.7 eV on Mo)", "starting_structure": "a calculated one from the Alexandria database"}, "ground_state": {"method": "r²SCAN+U", "program": "our DFT code", "energy_above_hull_meV_per_atom": 147, "band_gap_eV": 2.45, "band_gap_with_spin_orbit_eV": 2.39, "magnetic_order": "antiferromagnetic"}, "notes_on_the_results": {"notes": ["HSE06 can hold up moments and open a false gap in a compound of a 4d or 5d metal that is really a metal, as many ruthenates and molybdates are.", "HSE06 with spin–orbit coupling isn't set up here for magnets. The change that the coupling makes in r²SCAN+U would leave a gap of 3.01 eV, but what it does to this partly filled shell there needn't hold in HSE06."]}, "run_times": {"this_property": ["Our DFT code, HSE06 single point with band energies (36 atoms, 16 k-points, bands at 4 k-points, spin-polarised): 8.7 min on 16 vCPUs (Intel Xeon)."]}}